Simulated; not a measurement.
{"formula": "Ti6CO3N2", "space_group": "C2/m", "property": "band gap", "method": {"name": "HSE06, without phonons or spin–orbit coupling", "program": "dft", "known_error": "In our tests HSE06 closed several narrow gaps, of up to 0.3 eV, and an optical one of 0.75 eV. A zero can also be false where the real crystal has a lower symmetry."}, "notes": ["The calculation keeps the crystal's symmetry, so it could miss a gap that needs orbitals or charges to order, or atoms to pair."], "structure": {"cell": {"a": 13.226, "b": 3.01, "c": 6.073, "beta": 103.87}, "sites": [["Ti", "4i", 0.1602, 0, 0.0968], ["Ti", "4i", 0.1731, 0, 0.5674], ["Ti", "4i", 0.4949, 0, 0.7634], ["C", "2a", 0, 0, 0], ["O", "2c", 0, 0, 0.5], ["O", "4i", 0.3332, 0, 0.168], ["N", "4i", 0.3337, 0, 0.6675]], "relaxed_in": "r²SCAN", "starting_structure": "a calculated one from the Alexandria database"}, "values": {"band_gap_eV": 0.0}, "ground_state": {"method": "r²SCAN", "program": "dft", "energy_above_hull_meV_per_atom": 25, "band_gap_eV": 0.0, "magnetic_order": "none"}, "run_times": {"this_property": ["HSE06 single point with band energies (12 atoms, 135 k-points, bands at 11 k-points): 2.6 min on 16 vCPUs (AMD EPYC).", "HSE06 single point (12 atoms, 135 k-points): 48 s on 16 vCPUs (AMD EPYC).", "Together these used 55 vCPU-minutes."]}}